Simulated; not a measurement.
{"formula": "Rb2CrPu3O12", "space_group": "C2/m", "property": "effective masses", "method": {"name": "r²SCAN without spin–orbit coupling or phonons, as the bare bands' conductivity masses, averaged over each edge's carriers at 300 K", "program": "The DFT code and BoltzTraP2 26.3.1"}, "notes": ["A carrier's mass is the harmonic mean over directions.", "The distance to the next band is the least at one k-point, among the states within 0.1 eV of the edge.", "A density-of-states mass is that of one band with both spins which would hold as many carriers.", "The moments are held in their order, which a real crystal may have lost at 300 K. Another order, even of nearly the same energy, can halve or double a heavy mass.", "In reality an actinide's 5f bands are much changed by spin–orbit coupling and by correlation, which are left out, so the figures for any edge that is made of them are only a rough guide.", "Coordinates of k are in the reciprocal axes of the conventional cell.", "The remaining notes are on the crystal's structure and ground state.", "A partly filled 5f shell has several states in r²SCAN, and a calculation can end in one that is up to 0.1 eV per atom above the lowest, with another gap and another ranking of the magnetic orders. An order of the 5f electrons can distort a crystal far more here than it really does: in our tests it strained a cubic one by 3.5%.", "r²SCAN puts the filled 5f levels of plutonium too high and the empty ones too low, so the real gap may be much wider than r²SCAN's, as it was by 1.5 to 2 eV in our tests of three dioxides.", "r²SCAN can choose the wrong magnetic order, or give one to a crystal that really has none."], "caution": "Some of these results are doubtful; see the notes after them.", "values": {"electron_mass_mₑ": 3.5, "electron_masses_by_direction_mₑ": {"at 8° from the normal to the bc plane": 2.5, "along b": 3.4, "at 8° from c": 5.8}, "electron_density_of_states_mass_mₑ": 2.1, "effective_density_of_conduction_states_at_300_K_per_cm3": 7.8e+19, "conduction_bottom_at": "zone-boundary point k = (1, 0, −0.5)", "distance_to_the_next_conduction_band_of_its_spin_eV": 0.08, "distance_to_the_conduction_bottom_of_the_other_spin_eV": 0.71, "hole_mass_mₑ": 4.0, "hole_masses_by_direction_mₑ": {"at 14° from c": 2.0, "at 14° from the normal to the bc plane": 7.5, "along b": 8.7}, "hole_density_of_states_mass_mₑ": 3.1, "effective_density_of_valence_states_at_300_K_per_cm3": 1.4e+20, "valence_top_at": "Γ", "distance_to_the_next_valence_band_of_its_spin_eV": 0.05, "distance_to_the_valence_top_of_the_other_spin_eV": 0.86}, "structure": {"cell": {"a": 12.266, "b": 7.764, "c": 7.367, "beta": 120.83}, "sites": [["Rb", "4i", 0.3607, 0, 0.6165], ["Cr", "2a", 0, 0, 0], ["Pu", "2c", 0, 0, 0.5], ["Pu", "4e", 0.25, 0.25, 0], ["O", "4i", 0.0561, 0, 0.295], ["O", "4i", 0.3267, 0, 0.067], ["O", "8j", 0.1234, 0.1806, 0.061], ["O", "8j", 0.1312, 0.184, 0.6648]], "relaxed_in": "r²SCAN", "starting_structure": "a calculated one from the Alexandria database"}, "ground_state": {"method": "r²SCAN", "program": "dft", "energy_above_hull_meV_per_atom": 157, "magnetic_order": "ferromagnetic"}, "notes_on_the_results": {"notes": ["HSE06 puts the conduction bottom at Γ, so the electrons' masses may differ from these.", "The gap of these bands, 0.54 eV, is well under HSE06's, 1.93, so their edges may be other states than the real ones, or have other shapes.", "The real crystal may be a metal, without these band edges.", "The remaining notes are on the crystal's structure and ground state.", "The crystal's relaxation began in space group R-3m with 18 atoms in the primitive cell, and didn't keep that symmetry.", "The ground state's moments on plutonium are the spins alone, without the orbital moments that spin–orbit coupling brings. The real moments on plutonium, and their order, may be quite different, or they may vanish."], "on_the_method": {"known_error": "We have no test on magnets or on bands as narrow as its electrons' and holes', whose masses depend strongly on the functional, and whose real carriers often hop as small polarons."}}, "run_times": {"this_property": ["r²SCAN single point with band energies, 5 runs (18 atoms, 5×5×5 k-mesh, spin-polarised): from 1.8 min (bands at 55 k-points) to 3.2 min (bands at 320 k-points) on 16 vCPUs (Intel Xeon), summing to 13 min.", "BoltzTraP2, band interpolation and Boltzmann transport (18 atoms, 10 bands, 344 irreducible k-points): 6 s on 4 vCPUs (AMD EPYC).", "Together these used 3.4 vCPU-hours."]}}